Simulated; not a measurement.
{"formula": "Gd2SiI2", "space_group": "P-3m1", "property": "band gap", "method": {"name": "HSE06, without phonons or spin–orbit coupling, but for the values that name the coupling", "program": "dft", "known_error": "In our tests on 27 semiconductors to which it gave under 1 eV, HSE06 missed the measured gap by 0.2 eV on average."}, "notes": ["Whether the gap is direct is judged in the zone of the magnetic cell, which is twice as large as the crystal's primitive cell and folds its bands.", "That is with the moments along c, and is only an estimate, since a magnet's band edges may be other states in the two methods.", "The remaining notes are on the crystal's structure and ground state.", "r²SCAN+rVV10 can choose the wrong magnetic order, or give one to a crystal that really has none."], "structure": {"cell": {"a": 4.239, "c": 10.657}, "sites": [["Gd", "2d", "1/3", "2/3", 0.1482], ["Si", "1a", 0, 0, 0], ["I", "2d", "1/3", "2/3", 0.6627]], "relaxed_in": "r²SCAN+rVV10", "starting_structure": "a calculated one from the Open Quantum Materials Database"}, "values": {"band_gap_eV": 0.4, "gap_type": "indirect, but nearly direct", "least_direct_gap_eV": 0.41, "band_gap_with_spin_orbit_eV": 0.35}, "ground_state": {"method": "r²SCAN+rVV10", "program": "dft", "energy_above_hull_meV_per_atom": 0, "band_gap_eV": 0.24, "band_gap_with_spin_orbit_eV": 0.19, "magnetic_order": "antiferromagnetic"}, "notes_on_the_results": {"notes": ["The gap with spin–orbit coupling is HSE06's, less the 0.05 eV that the coupling takes from the gap in r²SCAN+rVV10 on this structure.", "The coupling changes the ground state's gap by at most a third, and on average narrows its direct gaps by under a third of the least one, so the bands are taken not to be inverted by it."]}, "run_times": {"this_property": ["HSE06 single point with band energies, 3 runs (10 atoms, 30 k-points, spin-polarised): from 56 s (bands at 9 k-points) to 1.8 min (bands at 6 k-points) on 16 vCPUs, summing to 4.2 min.", "PBEsol+U single point, 2 runs (10 atoms, 8 k-points, spin-polarised): 7 to 11 s each on 4 vCPUs.", "PBEsol+U search for the lowest filling of the orbitals (10 atoms, 8 k-points, spin-polarised, light settings): 26 s on 4 vCPUs (AMD EPYC).", "Together these used 71 vCPU-minutes."]}}